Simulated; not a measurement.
{"formula": "RbLuP2O7", "space_group": "P2_1/c", "property": "electric field gradients and quadrupole couplings", "method": {"name": "r²SCAN", "program": "dft", "known_error": "In our tests on 74 crystals, 83 quadrupole couplings of various elements lay typically 10% from the measured ones, and within 25% four times in five, though small ones can be far off."}, "notes": ["The gradients are for atoms at rest. Vzz is the tensor's principal value of largest size. A coupling is the size of eQVzz/h, for the isotope's tabulated quadrupole moment Q (Stone, IAEA, INDC(NDS)-0833, 2021). A site's number counts its element's sites in the structure's order.", "Spin–orbit coupling is left out, which can move the gradients at and beside Lu. In our tests it moved some heavy elements' by next to nothing, and Bi's in Bi₂Se₃ by over half.", "The remaining notes are on the crystal's structure and ground state.", "The gap in r²SCAN is typically 20 to 30% too narrow, by our tests."], "structure": {"cell": {"a": 7.693, "b": 10.798, "c": 8.637, "beta": 105.54}, "sites": [["Rb", "4e", 0.1868, 0.1792, 0.0594], ["Lu", "4e", 0.2345, 0.5977, 0.2542], ["P", "4e", 0.1305, 0.5997, 0.8199], ["P", "4e", 0.4361, 0.6371, 0.6878], ["O", "4e", 0.0075, 0.5015, 0.7205], ["O", "4e", 0.0777, 0.7285, 0.7514], ["O", "4e", 0.1421, 0.5917, 0.9961], ["O", "4e", 0.3301, 0.569, 0.803], ["O", "4e", 0.3287, 0.6094, 0.5172], ["O", "4e", 0.3779, 0.0786, 0.7681], ["O", "4e", 0.4485, 0.7263, 0.2314]], "relaxed_in": "r²SCAN", "starting_structure": "a calculated one from the Materials Project"}, "values": {"sites": {"Rb": {"Vzz_1e21_V_per_m2": -3.32, "asymmetry": 0.11, "Vzz_axis": "towards a neighbouring O", "isotope": "87Rb", "quadrupole_coupling_size_MHz": 10.7, "highest_NQR_line_MHz": 5.36}, "Lu": {"Vzz_1e21_V_per_m2": 7.77, "asymmetry": 0.57, "isotope": "175Lu", "quadrupole_coupling_size_MHz": 656, "highest_NQR_line_MHz": 136}, "P1": {"Vzz_1e21_V_per_m2": 5.24, "asymmetry": 0.12}, "P2": {"Vzz_1e21_V_per_m2": 5.58, "asymmetry": 0.08}, "O1": {"Vzz_1e21_V_per_m2": 8.55, "asymmetry": 0.11, "isotope": "17O", "quadrupole_coupling_size_MHz": 5.29, "highest_NQR_line_MHz": 1.58}, "O2": {"Vzz_1e21_V_per_m2": 8.47, "asymmetry": 0.2, "isotope": "17O", "quadrupole_coupling_size_MHz": 5.24, "highest_NQR_line_MHz": 1.56}, "O3": {"Vzz_1e21_V_per_m2": 8.84, "asymmetry": 0.2, "isotope": "17O", "quadrupole_coupling_size_MHz": 5.47, "highest_NQR_line_MHz": 1.63}, "O4": {"Vzz_1e21_V_per_m2": 12.8, "asymmetry": 0.52, "isotope": "17O", "quadrupole_coupling_size_MHz": 7.95, "highest_NQR_line_MHz": 2.28}, "O5": {"Vzz_1e21_V_per_m2": 8.85, "asymmetry": 0.11, "isotope": "17O", "quadrupole_coupling_size_MHz": 5.48, "highest_NQR_line_MHz": 1.64}, "O6": {"Vzz_1e21_V_per_m2": 8.57, "asymmetry": 0.2, "isotope": "17O", "quadrupole_coupling_size_MHz": 5.31, "highest_NQR_line_MHz": 1.58}, "O7": {"Vzz_1e21_V_per_m2": 8.71, "asymmetry": 0.18, "isotope": "17O", "quadrupole_coupling_size_MHz": 5.39, "highest_NQR_line_MHz": 1.61}}}, "ground_state": {"method": "r²SCAN", "program": "dft", "energy_above_hull_meV_per_atom": 0, "magnetic_order": "none"}, "notes_on_the_results": {"notes": ["Among the atoms of Rb, Vzz lies along 2 different directions."]}, "run_times": {"this_property": ["r²SCAN single point with electric field gradients (44 atoms, 60 k-points): 24 s on 16 vCPUs (AMD EPYC)."]}}